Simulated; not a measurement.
{"formula": "Rb3Cd2Cl7", "space_group": "I4/mmm", "property": "electric field gradients and quadrupole couplings", "method": {"name": "r²SCAN+rVV10", "program": "dft", "known_error": "In our tests on 74 crystals, 83 quadrupole couplings of various elements lay typically 10% from the measured ones, and within 25% four times in five, though small ones can be far off."}, "notes": ["The gradients are for atoms at rest. Vzz is the tensor's principal value of largest size. A coupling is the size of eQVzz/h, for the isotope's tabulated quadrupole moment Q (Stone, IAEA, INDC(NDS)-0833, 2021). A site's number counts its element's sites in the structure's order.", "The remaining notes are on the crystal's structure and ground state.", "The gap of a halide in r²SCAN+rVV10 is typically 25 to 35% too narrow, by our tests."], "values": {"sites": {"Rb1": {"Vzz_1e21_V_per_m2": 0.64, "asymmetry": 0.0, "isotope": "87Rb", "quadrupole_coupling_size_MHz": 2.06, "highest_NQR_line_MHz": 1.03}, "Rb2": {"Vzz_1e21_V_per_m2": -1.82, "asymmetry": 0.0, "isotope": "87Rb", "quadrupole_coupling_size_MHz": 5.87, "highest_NQR_line_MHz": 2.93}, "Cd": {"Vzz_1e21_V_per_m2": -2.37, "asymmetry": 0.0}, "Cl1": {"Vzz_1e21_V_per_m2": 11.6, "asymmetry": 0.0, "Vzz_axis": "along c (towards a neighbouring Cd)", "isotope": "35Cl", "quadrupole_coupling_size_MHz": 23.0, "highest_NQR_line_MHz": 11.5}, "Cl2": {"Vzz_1e21_V_per_m2": 7.42, "asymmetry": 0.0, "Vzz_axis": "along c (towards a neighbouring Cd)", "isotope": "35Cl", "quadrupole_coupling_size_MHz": 14.7, "highest_NQR_line_MHz": 7.33}, "Cl3": {"Vzz_1e21_V_per_m2": 11.0, "asymmetry": 0.09, "Vzz_axis": "at right angles to c (towards a neighbouring Cd)", "isotope": "35Cl", "quadrupole_coupling_size_MHz": 21.8, "highest_NQR_line_MHz": 10.9}}}, "structure": {"cell": {"a": 5.178, "c": 26.273}, "sites": [["Rb", "2a", 0, 0, 0], ["Rb", "4e", 0, 0, 0.18], ["Cd", "4e", 0, 0, 0.3999], ["Cl", "2b", 0, 0, 0.5], ["Cl", "4e", 0, 0, 0.3024], ["Cl", "8g", 0, 0.5, 0.095]], "relaxed_in": "r²SCAN+rVV10", "starting_structure": "a calculated one from the Materials Cloud three-dimensional crystals database, as copied in the data set Massive Atomic Diversity"}, "ground_state": {"method": "r²SCAN+rVV10", "program": "dft", "energy_above_hull_meV_per_atom": 15, "magnetic_order": "none"}, "notes_on_the_results": {"notes": ["By Löwdin's projections, Cl1's p orbital along the axis of Vzz holds 1.81 electrons, and the two across it 1.96 each on average; Cl2's p orbital along the axis of Vzz holds 1.84 electrons, and the two across it 1.95 each on average; Cl3's p orbital along the axis of Vzz holds 1.82 electrons, and the two across it 1.96 each on average. These counts move charge from anions to cations, so they compare only between sites with like neighbours, and to about 0.03 electron. In our tests an imbalance of under 0.2 electron followed the gradient poorly."]}, "run_times": {"this_property": ["r²SCAN+rVV10 single point with electric field gradients (12 atoms, 100 k-points): 16 s on 4 vCPUs (AMD EPYC).", "r²SCAN+rVV10 single point (12 atoms, 100 k-points): 24 s on 4 vCPUs (AMD EPYC).", "Together these used 2.7 vCPU-minutes."]}}